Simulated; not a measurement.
{"formula": "Mo", "space_group": "Im-3m", "property": "dilute substitutional solute", "of": {"solute": "In"}, "method": {"name": "r²SCAN supercell, relaxed in a fixed cell and corrected for its strain", "program": "dft", "known_error": "In pure non-magnetic metals, plain r²SCAN missed 22 measured heats of solution by 0.13 eV on average and up to 0.5, 32 changes of volume by 0.6 Å³ and up to 3.8, with transition metals' the worst, and 18 bindings with a vacancy by 0.07 eV and up to 0.2, and all three heats at saturation were 0.3 to 0.7 eV too high."}, "notes": ["One atom of In took the place of one of Mo in a supercell of 54 atoms that repeats every 9.5 Å, and the atoms were relaxed in the fixed cell.", "No site between the atoms was calculated. Each relaxation kept its starting symmetry, so a lower form with less would have been missed. Zero-point motion and the entropy of vibrations are left out."], "structure": {"cell": {"a": 3.151}, "sites": [["Mo", "2a", 0, 0, 0]], "relaxed_in": "r²SCAN", "starting_structure": "a measured one from the Crystallography Open Database"}, "values": {"replaces": "Mo", "heat_of_solution_from_its_element_eV": 0.89, "heat_of_solution_at_saturation_eV": 0.97, "change_of_volume_Å3_per_solute_atom": 3.8, "strongest_binding_with_a_neighbouring_vacancy_eV": 0.53}, "ground_state": {"method": "r²SCAN", "program": "dft", "energy_above_hull_meV_per_atom": 0, "magnetic_order": "none"}, "notes_on_the_results": {"notes": ["Its heat of solution is 0.89 eV, counted from tetragonal In (space group I4/mmm). At saturation the heat is 0.97 eV, with a chemical potential, counted from the element at 0 K, of −0.07 eV for In, in equilibrium with solid MoIn₄ from Alexandria. That heat depends on how stable solid MoIn₄ really is, for which only a predicted structure was used. The higher that is, the less dissolves.", "Relaxing moves the nearest atoms: 14 Mo by 0.04 Å outwards on average. By the cell's stress and the host's bulk modulus, each atom of In would swell the crystal by 3.8 Å³, or 24% of a mean atom's volume. No moment was put on the solute.", "Its binding energy with a vacancy of Mo at 2.73 Å is 0.53 eV, so they attract. There the In moves 0.27 Å towards the empty site. With other neighbours it is −0.20 eV for Mo at 3.15 Å. Each is counted from the solute and the vacancy in cells of their own, with every cell corrected for its strain."]}, "run_times": {"this_property": ["Choice of a supercell: 3 s on 16 vCPUs (Intel Xeon).", "r²SCAN single point, 3 runs (1 atom, 24×24×24 k-mesh): 4 to 5 s each on 4 vCPUs (AMD EPYC), summing to 14 s.", "r²SCAN single point, 8 runs: from 22 s (53 atoms, 3×3×3 k-mesh, spin-polarised) to 2.2 min (53 atoms, 256 k-points) on 16 vCPUs (AMD EPYC), summing to 8.3 min.", "r²SCAN relaxation in a fixed cell, 8 runs (3×3×3 k-mesh): from 13 s to 36 s (both of those: 54 atoms, 4 steps) on 16 vCPUs (AMD EPYC), summing to 3.2 min.", "Together these used 3.1 vCPU-hours.", "Its runs, timed or not, include those on the perfect crystal, but not any shared ones behind its elements' energies and its competing phases."]}}